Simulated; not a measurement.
{"formula": "TbZnSn", "space_group": "P6_3/mmc", "property": "Bader charges", "method": {"name": "r²SCAN, with Bader's analysis of the density", "program": "our DFT code", "known_error": "In our tests on ten compounds of lanthanides with 4f in the core, our DFT code's charge on the lanthanide was 0.03 to 0.08 e higher than VASP's, and no other element's differed by more."}, "notes": ["Sites are numbered by element in the order of the structure's list, and are given only where an element's atoms differ by 0.05 e or more.", "A Bader charge is not an oxidation state: in a salt it's usually smaller, and in an alloy it also counts how the atoms share the space.", "Our own script averages the atoms' charges, and gives any maximum of the density on a bond between two like atoms of a non-metal or metalloid to those atoms.", "Electrons between the atoms, as in an electride, count as an atom's unless the density has a maximum there.", "The values leave out spin–orbit coupling.", "The remaining notes are on the crystal's structure and ground state.", "Tb is calculated as trivalent, with its 4f electrons held in the core, so their moment and levels are left out. Its PAW file is pslibrary's, regenerated with an added f projector that was set by agreement with VASP.", "The ground state's values with spin–orbit coupling are our DFT code's without it, plus the changes that VASP finds in r²SCAN, since our DFT code can't add it with our PAW files that hold 4f electrons in the core."], "structure": {"cell": {"a": 4.46, "c": 16.099}, "sites": [["Tb", "2a", 0, 0, 0], ["Tb", "2b", 0, 0, 0.25], ["Zn", "4f", "1/3", "2/3", 0.161], ["Sn", "4f", "1/3", "2/3", 0.6146]], "relaxed_in": "r²SCAN", "starting_structure": "a calculated one from the Materials Project"}, "values": {"mean_charges_e": {"Tb": 1.49, "Zn": -0.4, "Sn": -1.1}, "charges_of_unlike_sites_e": {"Tb1": 1.53, "Tb2": 1.46}, "mean_basin_volumes_Å3": {"Tb": 18.8, "Zn": 18.5, "Sn": 32.0}}, "ground_state": {"method": "r²SCAN", "program": "our DFT code", "energy_above_hull_meV_per_atom": 0, "magnetic_order_without_4f_moments": "none"}, "run_times": {"this_property": ["Our DFT code, r²SCAN single point with Bader charges (12 atoms, 363 k-points): 36 s on 4 vCPUs (AMD EPYC)."]}}